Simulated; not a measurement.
{"formula": "LiSc3Br8", "space_group": "R-3m", "property": "relaxed structure and formation energy", "method": {"name": "r²SCAN+rVV10", "program": "dft", "known_error": "On layered crystals in our tests, it missed measured formation enthalpies by 0.08 eV per atom and volumes by 1.9% on average. Its competing phases and elements may have used any of our builds. Put on one zero, their energies agreed within 0.13 meV per atom in nine of ten, but about one magnetic run in fifty ended in another state."}, "notes": ["The hull is built from a list of measured and predicted phases of these elements, in the same method. Most of those were relaxed by a learned potential and then loosely by DFT, which in a few left the potential's cell as it was.", "In our tests the cohesive energies of 22 transition metals missed by 0.4 eV per atom on average, and a compound carries its elements' errors in proportion.", "The states at the Fermi level are averaged over about 0.1 eV.", "A label such as Br1 counts that element's sites, in the structure's order.", "The formation energy is relative to bcc Li, hcp Sc (ferromagnetic in r²SCAN+rVV10, unlike the real metal; the moments lower that metal by about 40 meV per Sc atom) and solid Br₂.", "Without a U, r²SCAN+rVV10 can turn an insulating oxide or halide with moments into a metal.", "r²SCAN+rVV10 can give a metal moments that are too large, or that the real one lacks, and can choose the wrong order."], "caution": "Some of these results are doubtful; see the notes after them.", "structure": {"cell": {"a": 7.621, "c": 19.126}, "sites": [["Li", "3a", 0, 0, 0], ["Sc", "9e", 0.5, 0, 0], ["Br", "6c", 0, 0, 0.2484], ["Br", "18h", 0.1666, 0.8334, 0.0812]], "relaxed_in": "r²SCAN+rVV10", "before_relaxation": {"source": "a calculated one from the Alexandria database", "space_group": "C2/m", "cell": {"a": 13.367, "b": 7.705, "c": 8.41, "beta": 122.82}, "sites": [["Li", "2a", 0, 0, 0], ["Sc", "2b", 0, 0.5, 0], ["Sc", "4e", 0.25, 0.25, 0], ["Br", "4i", 0.2426, 0, 0.221], ["Br", "4i", 0.2548, 0, 0.7688], ["Br", "8j", 0.0085, 0.251, 0.7794]]}}, "values": {"formation_energy_eV_per_atom": -1.838, "energy_above_hull_meV_per_atom": 0, "cohesive_energy_eV_per_atom": 4.01, "band_gap_eV": 0.0, "states_at_fermi_level_per_eV_per_atom": 0.24, "unenhanced_sommerfeld_coefficient_mJ_per_K2_per_mol_of_atoms": 0.57, "density_g_per_cm3": 4.04, "volume_Å3_per_atom": 26.72, "magnetic_order": "ferromagnetic", "kind_of_order_is_decided_in_this_method": false, "net_moment_μB_per_formula_unit": 2.0, "dimensions_of_bonding": 2, "is_polar": false, "nearest_neighbours_Å": {"Li–Br": 2.69, "Sc–Br": 2.69}, "neighbours": {"Li": "6 Br at 2.69 Å [LiBr₆ octahedron]", "Sc": "6 Br (4 at 2.69 and 2 at 2.74 Å) [ScBr₆ octahedron]", "Br1": "3 Sc at 2.74 Å", "Br2": "1 Li at 2.69 Å and 2 Sc at 2.69 Å"}, "shortest_distances_of_other_pairs_Å": {"Li–Sc": 3.81, "Sc–Sc": 3.81}, "lowest_mixture_of_other_formulas": [{"formula": "ScBr2", "space_group": "R3m", "share_of_atoms": 0.5, "formation_energy_eV_per_atom": -1.782, "structure_is_from": "Alexandria"}, {"formula": "ScBr3", "space_group": "R-3", "share_of_atoms": 0.333, "formation_energy_eV_per_atom": -1.954, "structure_is_by_analogy": true}, {"formula": "LiBr", "space_group": "Fm-3m", "share_of_atoms": 0.167, "formation_energy_eV_per_atom": -1.736, "structure_is_from": "the Materials Project"}], "energy_above_that_mixture_meV_per_atom": -6}, "notes_on_the_results": {"notes": ["DFT reaches this structure both by itself and after a learned potential has taken the relaxation's first steps. No distortion of lower symmetry was looked for, except any that an order of spins or orbitals brings, so the crystal may be unstable against one.", "Another state ties with parallel spins, which are shown by convention.", "The crystal's relaxation began in space group C2/m with 12 atoms in the primitive cell, and ended within 0.03 Å of the higher symmetry of space group R-3m.", "Through its 6 Br, Li shares edges with 6 Sc. Through its 6 Br, Sc shares edges with 2 Li and 4 Sc.", "The strongest bonds, judged by their lengths, form layers, and the shortest contact between those is Br–Br at 3.88 Å.", "Another structure of this formula, one from Alexandria in space group C2/m, is level with the crystal, and has nearly the same volume.", "The magnetic order is undecided, since the lowest states are too close to rank with confidence."]}, "run_times": {"relaxation_and_ground_state": ["The learned potential PET-MAD, first guess at the structure, which DFT may not use (12 atoms): 12 s on 4 vCPUs (Intel Xeon).", "r²SCAN+rVV10 single point, 3 runs (12 atoms): from 10 s (3×3×3 k-mesh, spin-polarised) to 16 s (4×4×4 k-mesh, light settings) on 4 vCPUs, summing to 37 s.", "r²SCAN+rVV10 single point, 15 runs (spin-polarised, light settings): from 4 s (12 atoms, 72 k-points) to 25 s (48 atoms, 16 k-points) on 16 vCPUs, summing to 2.3 min.", "r²SCAN+rVV10 relaxation, 8 runs: from 5 s (12 atoms, 48 k-points, spin-polarised, 2 steps) to 24 s (24 atoms, 192 k-points, spin-polarised, 2 steps) on 16 vCPUs (AMD EPYC), summing to 1.8 min.", "r²SCAN+rVV10 single point with band energies, 2 runs (12 atoms, 384 k-points, spin-polarised): 13 s (bands at 5 k-points) and 23 s (bands at 239 k-points) on 16 vCPUs (AMD EPYC).", "Together these used 78 vCPU-minutes."]}}